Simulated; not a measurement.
{"property": "core-level binding energies and their shifts (XPS)", "surface": "amorphous SiO₂ with 4.1 Si–CH₃ per nm²", "species": "tBuCOOH (pivalic acid), after a reaction on the surface. It has become C6H13O2 (with CH3 from the slab, bonded to the surface's Si). Within the slab 1 Si–C bond opened.", "structure_from": "r²SCAN+rVV10 in our DFT code relaxed it, after a search with a learned potential. That search was for the whole adsorbate and met this product on the way, so other products may lie lower, and the barrier to it wasn't calculated. In that functional it lies at -1.09 eV from the clean slab and the free adsorbate.", "series": ["Core levels of the products of the adsorption of the carboxylic acids, RCOOH, on amorphous SiO₂ with 4.1 Si–CH₃ per nm², changing the group R", "Core levels of the products of the adsorption of tBuCOOH on the metals, nitrides and oxides that meet in selective deposition, changing the surface", "Core levels of the products of the adsorption of tBuCOOH on amorphous SiO₂, changing how the surface is ended"], "slab": "The slab was cut from a glass that the learned potential PET-MAD-S 1.6 quenched from the melt, and that r²SCAN+rVV10 relaxed to zero stress. Its lower part is held, and the cut bonds there are capped with H or OH. That potential chose which silanols to condense, and annealed the top, and r²SCAN+rVV10 then chose among several forms. CH₃ took the place of every silanol's OH, and one Si bears two. Here its cell has 56 O, 29 Si, 34 H and 11 C in all, on 1.45 nm², which makes 0.69 of the added species per nm². This is one patch of 1.5 nm² of one glass, whose sites differ from each other and from other patches'. It has strained small rings, and hollows about 5 Å deep. Its CH₃ are crowded, so taking one off can also release strain.", "definition": "A binding energy is the energy that takes one electron out of that atom's core shell, with the other electrons relaxed and the nuclei held, as in the main line of an X-ray photoelectron spectrum (XPS). It counts from the clean face's vacuum level, with the substrate's own lines held where they are on the clean face, as spectra are aligned in practice. A measured spectrum counts from the sample's Fermi level, and so lies several eV lower, so it's the distances between the lines here, the substrate's included, that compare with one. A shift is this line less the other, so that a positive one is a higher binding energy. Its initial-state part is the change in the depth of the shell's Kohn–Sham level without a hole, and its final-state part is the rest, which is negative where the hole is better screened. Satellites, multiplets and vibrations are left out.", "method": "Plane-wave PAW DFT in VASP 6.6.1, in r²SCAN, HSE06 and PBEsol, all on that one structure, with a cutoff of 450 eV, real-space projectors, Gaussian smearing of 0.05 eV, the Γ point, and the Coulomb kernel cut off across the vacuum. The PAW files are O, Si_GW, H and C. Each energy is the difference of two self-consistent total energies, with and without the hole (ΔSCF). The hole is spherical and has no spin, and the rest of the core is frozen. The runs have no spin. The electron leaves the slab. Our own classical correction turns the thin slab, with a hole in every cell, into a thick solid with one hole. It treats the hole as a charge in a layered dielectric (after Komsa and Pasquarello, Phys. Rev. Lett. 110, 095505, 2013), whose permittivity is the slab's own answer to a field in r²SCAN. With a hole the bands' fillings are held, with few or no empty bands, so VASP's warnings of too few bands and of their order are expected. The energy is minimised until a step gains under 3 meV, or for at most 16 steps (twice, if those still gain over 30), in PBEsol from the ground state's orbitals, and then in each other functional from the last one's. That aims at the state which grows out of the ground state, though where the hole pulls an empty level down, electrons can drift into it. Charges are Bader's, from critic2, and count the hole's own. They're only a rough guide to a shift, since a hole makes its atom's basin swell, and the border between two atoms of one element moves easily. So a species' gain of Bader electrons overstates what the hole draws from the slab, most of all where its atom is bonded to the surface. A bond here is a distance within about 0.4 Å of the sum of two covalent radii.", "scale": "The calculation gives only differences, so each functional is made to match one measured line of each element, which no shift depends on: O 1s at 539.9 eV in H2O gas (as given by Ozaki et al., 2016); C 1s at 290.84 eV in CH4 gas (as given by Wang and Chong, 2025); Si 2p3/2 at 107.1 eV in SiH4 gas (our estimate from the 107.3 eV that Ozaki et al., 2016 give for Si 2p, which we take for the doublet's centre).", "known_errors": "Our lab check was on OH, water and small molecules on oxides, half of them on TiO₂. r²SCAN missed 14 measured shifts between two lines of one element in one sample by 0.30 eV on average, or 11% of their mean size (HSE06 by 0.31 eV and PBEsol by 0.29 eV), and by 1.1 at most, and had the right sign in 14 of the 14 of 0.2 eV or more. It missed 4 distances between lines of unlike elements by 0.34 eV on average, or 0.16% (HSE06 by 0.26 eV and PBEsol by 0.53 eV), and by 0.5 at most. That met our own marks. It had no case like this one, with such a species on this sort of substrate, so these values' errors may be larger. On the molecules by which we chose the PAW files, r²SCAN's shifts differed on average from those of all-electron PySCF, whose whole core relaxes, by 0.03 eV for O (2%; 8 molecules; 0.05 eV in the final-state part alone), 0.05 eV for C (1%; 10 molecules; 0.03 eV in the final-state part alone) and 0.18 eV for Si (7%; 6 molecules; 0.11 eV in the final-state part alone). In tests on a few insulators and semiconductors, a line moved by 0.03 eV on average and 0.16 at most with the holes twice as far apart, at the same coverage (21 holes, in PBEsol); by 0.03 eV on average and 0.10 at most with a thicker slab (9 holes, in PBEsol); by 0.01 eV on average and 0.08 at most with a finer k-mesh (15 holes, in PBEsol); by 0.03 eV on average and 0.13 at most with a cutoff of 600 eV and exact projectors (9 holes, in r²SCAN). Between our thin slabs of one compound, the distance of the substrate's own lines from each other varies by up to about 0.4 eV (0.7 in SrTiO₃). No shift of a surface species from a free molecule was checked against measurements, and such a one also has the error of the face's vacuum level. The lines are for this coverage, and include the field of the species in the other cells. In three PBEsol tests outside metals, a quarter of the coverage moved a line by 0.14 to 0.37 eV, or 14 to 27% of the species' change to the vacuum level. A line also depends on its structure: bonds 0.02 Å shorter moved one molecule's Hf 4f by 0.22 eV.", "substrate": {"about": "Its own lines are of a hole on one atom near the clean slab's middle, which is only 5 Å under its outermost atoms, moved by their initial-state shifts to the mean of that element's atoms there.", "binding_energy_eV": {"Si 2p3/2": {"r²SCAN": 108.09, "HSE06": 108.1, "PBEsol": 107.83}, "O 1s": {"r²SCAN": 537.34, "HSE06": 537.28, "PBEsol": 537.31}}, "standard_deviation_of_those_atoms'_levels_in_r²SCAN_eV": {"Si": 0.22, "O": 0.18}, "electronic_permittivity_in_the_slab's_middle_in_r²SCAN": 2.3, "change_of_the_vacuum_level_from_the_clean_face's_in_r²SCAN_eV": 0.05}, "lines": [{"line": "O 1s", "atom": "O1", "which_is": "O in C5H10O2, bonded to C, and to Si of the surface", "atoms_like_it_with_itself": 1, "bond_lengths_ang": {"C": [1.43], "surface Si": [1.63]}, "height_over_the_clean_face's_outermost_heavy_atom_ang": -0.9, "binding_energy_eV": {"r²SCAN": 536.79, "HSE06": 536.76, "PBEsol": 536.84}, "shifts": [{"from": "the substrate's own line", "eV": {"r²SCAN": -0.55, "HSE06": -0.52, "PBEsol": -0.46}, "initial-state_part_in_r²SCAN_eV": -0.37, "final-state_part_in_r²SCAN_eV": -0.18}, {"from": "free tBuCOOH's O bonded to C", "eV": {"HSE06": -1.08, "PBEsol": -1.07}, "initial-state_part_in_r²SCAN_eV": 0.1, "final-state_part_in_r²SCAN_eV": -1.15}], "in_r²SCAN": {"bader_charge_without_and_with_the_hole_e": [-1.4, -0.8], "species'_gain_of_bader_electrons_with_the_hole": 0.3, "correction_for_the_hole's_images_already_included_eV": 2.3}}, {"line": "C 1s", "atom": "C2", "which_is": "C in C5H10O2, bonded to 2 O and C, and to C of the surface", "atoms_like_it_with_itself": 1, "bond_lengths_ang": {"O": [1.41, 1.43], "C": [1.55], "surface C": [1.51]}, "height_over_the_clean_face's_outermost_heavy_atom_ang": -0.4, "binding_energy_eV": {"r²SCAN": 292.78, "HSE06": 292.9, "PBEsol": 292.76}, "shifts": [{"from": "free tBuCOOH's C bonded to 2 O and C", "eV": {"r²SCAN": -1.81, "HSE06": -1.93, "PBEsol": -1.74}, "initial-state_part_in_r²SCAN_eV": -0.39, "final-state_part_in_r²SCAN_eV": -1.42}], "in_r²SCAN": {"bader_charge_without_and_with_the_hole_e": [1.01, -0.03], "species'_gain_of_bader_electrons_with_the_hole": 0.61, "correction_for_the_hole's_images_already_included_eV": 2.35}}, {"line": "O 1s", "atom": "O3", "which_is": "O in C5H10O2, bonded to H and C", "atoms_like_it_with_itself": 1, "bond_lengths_ang": {"H": [0.96], "C": [1.41]}, "height_over_the_clean_face's_outermost_heavy_atom_ang": -0.7, "binding_energy_eV": {"r²SCAN": 537.83, "HSE06": 537.81, "PBEsol": 537.83}, "shifts": [{"from": "the substrate's own line", "eV": {"r²SCAN": 0.5, "HSE06": 0.54, "PBEsol": 0.52}, "initial-state_part_in_r²SCAN_eV": 0.12, "final-state_part_in_r²SCAN_eV": 0.38}, {"from": "free tBuCOOH's O bonded to H and C", "eV": {"r²SCAN": -1.99, "HSE06": -2.02, "PBEsol": -2.0}, "initial-state_part_in_r²SCAN_eV": -1.01, "final-state_part_in_r²SCAN_eV": -0.98}], "in_r²SCAN": {"bader_charge_without_and_with_the_hole_e": [-1.23, -0.75], "species'_gain_of_bader_electrons_with_the_hole": 0.23, "correction_for_the_hole's_images_already_included_eV": 2.33}}, {"line": "C 1s", "atom": "C4", "which_is": "C in C5H10O2, bonded to 4 C", "atoms_like_it_with_itself": 1, "bond_lengths_ang": {"C": [1.53, 1.53, 1.53, 1.55]}, "height_over_the_clean_face's_outermost_heavy_atom_ang": 1.1, "binding_energy_eV": {"r²SCAN": 289.96, "HSE06": 290.02, "PBEsol": 290.06}, "shifts": [{"from": "free tBuCOOH's C bonded to 4 C", "eV": {"r²SCAN": -1.34, "HSE06": -1.37, "PBEsol": -1.36}, "initial-state_part_in_r²SCAN_eV": -0.54, "final-state_part_in_r²SCAN_eV": -0.8}], "in_r²SCAN": {"bader_charge_without_and_with_the_hole_e": [0.09, -0.97], "species'_gain_of_bader_electrons_with_the_hole": 0.2, "correction_for_the_hole's_images_already_included_eV": 2.49}}, {"line": "C 1s", "atom": "C5", "which_is": "C in C5H10O2, bonded to 3 H and C", "atoms_like_it_with_itself": 3, "bond_lengths_ang": {"H": [1.09, 1.09, 1.09], "C": [1.53]}, "height_over_the_clean_face's_outermost_heavy_atom_ang": 1.7, "binding_energy_eV": {"r²SCAN": 289.46, "HSE06": 289.47, "PBEsol": 289.44}, "shifts": [{"from": "free tBuCOOH's C bonded to 3 H and C (the mean of 3 such atoms, at 290.60 eV in r²SCAN, which lie from 290.44 to 290.69)", "eV": {"r²SCAN": -1.14, "HSE06": -1.16, "PBEsol": -1.18}, "initial-state_part_in_r²SCAN_eV": -0.42, "final-state_part_in_r²SCAN_eV": -0.72}], "in_r²SCAN": {"bader_charge_without_and_with_the_hole_e": [-0.01, -1.12], "species'_gain_of_bader_electrons_with_the_hole": 0.14, "range_of_the_like_atoms'_initial-state_shifts_from_this_one_eV": [-0.03, 0.04], "correction_for_the_hole's_images_already_included_eV": 2.53}}, {"line": "Si 2p3/2", "atom": "Si6", "which_is": "surface Si bonded to 2 O and C, and to O of the species", "atoms_like_it_with_itself": 1, "bond_lengths_ang": {"O": [1.64, 1.64], "C": [1.82], "species O": [1.63]}, "height_over_the_clean_face's_outermost_heavy_atom_ang": -1.8, "binding_energy_eV": {"r²SCAN": 107.01, "HSE06": 107.04, "PBEsol": 106.84}, "shifts": [{"from": "the substrate's own line", "eV": {"r²SCAN": -1.08, "HSE06": -1.07, "PBEsol": -0.99}, "initial-state_part_in_r²SCAN_eV": -0.92, "final-state_part_in_r²SCAN_eV": -0.16}], "in_r²SCAN": {"bader_charge_without_and_with_the_hole_e": [3.12, 3.06], "correction_for_the_hole's_images_already_included_eV": 2.24}}, {"line": "C 1s", "atom": "C7", "which_is": "surface C bonded to 3 H, and to C of the species", "atoms_like_it_with_itself": 1, "bond_lengths_ang": {"H": [1.09, 1.09, 1.09], "species C": [1.51]}, "height_over_the_clean_face's_outermost_heavy_atom_ang": -1.2, "binding_energy_eV": {"r²SCAN": 289.4, "HSE06": 289.4, "PBEsol": 289.35}, "in_r²SCAN": {"bader_charge_without_and_with_the_hole_e": [-0.03, -1.14], "correction_for_the_hole's_images_already_included_eV": 2.29}}], "agreement_of_the_functionals": {"shifts_whose_sign_they_agree_on": 8, "shifts_whose_sign_they_disagree_on": 0, "their_mean_span": "0.07 eV, or 6% of the shifts' mean size"}, "clean_face's_top_atoms'_binding_energies_in_r²SCAN_eV": ["C bonded to 3 H and Si, 0.7 Å deep: 289.31", "Si bonded to 3 O and C, 1.6 Å deep: 107.43", "O bonded to 2 Si, 1.6 Å deep: 537.11", "Si bonded to 2 O and 2 C, 1.8 Å deep: 106.66", "Si bonded to 4 O, 2.1 Å deep: 108.08"], "structure": {"about": "In Å, with z along the outward normal. The atoms with lines are numbered, and the rest of the species and the slab's nearest atoms follow.", "cell_ang": [[12.048, 0.0, 0.0], [-0.184, 12.041, 0.0], [0.0, 0.0, 24.0]], "atoms": ["O1 0.00 0.00 0.00", "C2 -1.26 -0.48 0.49", "O3 -1.39 -1.86 0.24", "C4 -1.27 -0.28 2.03", "C5 -0.09 -1.03 2.66", "Si6 1.18 -0.73 -0.84", "C7 -2.36 0.26 -0.24", "C -1.14 1.21 2.37", "C -2.58 -0.82 2.62", "H -1.97 1.79 1.98", "H -0.21 1.61 1.96", "H -1.12 1.33 3.45", "H -2.54 -0.74 3.71", "H -3.44 -0.25 2.29", "H -2.73 -1.87 2.37", "H 0.86 -0.63 2.30", "H -0.12 -0.91 3.74", "H -0.13 -2.10 2.44", "H -1.69 -1.99 -0.66", "H -3.34 -0.02 0.15", "H -2.24 1.34 -0.17", "H -2.33 -0.03 -1.30", "O 0.78 -0.84 -2.42", "O 2.50 0.22 -0.68", "C 1.63 -2.38 -0.19", "H -0.88 -3.87 1.24", "H -0.08 2.22 -0.51", "H 0.69 -2.88 -0.03", "H 2.13 -2.29 0.77", "H 0.27 3.56 0.59", "H 2.25 -2.95 -0.88", "H 0.82 -4.22 1.61", "C -0.08 -4.60 1.13", "O -0.07 -4.09 -1.91", "Si 4.06 -0.22 -0.65", "C 0.16 3.28 -0.46", "Si 0.49 0.25 -3.57", "O 6.79 0.31 -1.77", "O 9.43 3.74 -0.62", "O -0.78 1.15 -3.03", "O 8.76 2.39 -2.73", "H -0.39 -5.52 1.64", "O 7.13 2.68 -0.65"]}, "run_times": ["the ground state of a slab in VASP, in PBEsol and then r²SCAN and then HSE06, with its answer to a field (130 atoms): 1,188 s on 16 vCPUs (AMD EPYC).", "a core hole of a slab in VASP, in PBEsol and then r²SCAN and then HSE06, 7 runs (130 atoms): 454 to 735 s each on 16 vCPUs (AMD EPYC, Intel Xeon)."]}